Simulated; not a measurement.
{"formula": "AgMgPO4", "space_group": "P-1", "property": "relaxed structure and formation energy", "method": {"name": "r²SCAN", "program": "dft", "known_error": "On oxides and halides in our tests, it missed measured formation enthalpies by 0.07 eV per atom and volumes by 1% on average. Its competing phases and elements may have used any of our builds. Put on one zero, their energies agreed within 0.13 meV per atom in nine of ten, but about one magnetic run in fifty ended in another state."}, "notes": ["A learned potential took the relaxation's first steps, and DFT finished it. No distortion of lower symmetry was looked for, except any that an order of spins or orbitals brings, so the crystal may be unstable against one.", "The hull is built from a list of measured and predicted phases of these elements, in the same method. Most of those were relaxed by a learned potential and then loosely by DFT, which in a few left the potential's cell as it was.", "In our tests the cohesive energies of 22 transition metals missed by 0.4 eV per atom on average, and a compound carries its elements' errors in proportion.", "A label such as Ag1 counts that element's sites, in the structure's order.", "The formation energy is relative to fcc Ag, hcp Mg, black P (measured enthalpies usually start from red P or else from white P, which lies higher) and O₂ molecules.", "Our list of phases has no other structure of this formula, so none was compared.", "r²SCAN puts Cu's and Ag's filled d levels too high, so such a compound's gap is typically 0.8 to 1.5 eV too narrow, and can close."], "structure": {"cell": {"a": 5.615, "b": 6.528, "c": 9.514, "alpha": 74.58, "beta": 79.01, "gamma": 77.59}, "sites": [["Ag", "2i", 0.1995, 0.4609, 0.2682], ["Ag", "2i", 0.3016, 0.6166, 0.629], ["Mg", "2i", 0.2134, 0.8326, 0.9332], ["Mg", "2i", 0.3277, 0.9271, 0.2878], ["P", "2i", 0.1828, 0.1402, 0.5943], ["P", "2i", 0.3256, 0.2844, 0.9702], ["O", "2i", 0.0814, 0.7263, 0.3883], ["O", "2i", 0.1389, 0.1563, 0.9501], ["O", "2i", 0.1788, 0.9264, 0.7145], ["O", "2i", 0.2397, 0.5253, 0.925], ["O", "2i", 0.2465, 0.0995, 0.4403], ["O", "2i", 0.3741, 0.2605, 0.6206], ["O", "2i", 0.3757, 0.2094, 0.1345], ["O", "2i", 0.4151, 0.7788, 0.1152]], "relaxed_in": "r²SCAN", "before_relaxation": {"source": "a guess, made by putting other elements into another crystal's structure, and relaxing or resizing it with learned potentials", "space_group": "P-1", "cell": {"a": 5.634, "b": 6.519, "c": 9.516, "alpha": 74.83, "beta": 79.2, "gamma": 77.55}, "sites": [["Ag", "2i", 0.2003, 0.461, 0.2674], ["Ag", "2i", 0.2968, 0.6177, 0.6284], ["Mg", "2i", 0.2143, 0.8319, 0.9342], ["Mg", "2i", 0.3309, 0.926, 0.2881], ["P", "2i", 0.1825, 0.1398, 0.595], ["P", "2i", 0.3247, 0.2837, 0.9708], ["O", "2i", 0.0818, 0.728, 0.3859], ["O", "2i", 0.1382, 0.1559, 0.9501], ["O", "2i", 0.1846, 0.926, 0.7147], ["O", "2i", 0.2393, 0.5249, 0.9256], ["O", "2i", 0.2428, 0.0989, 0.4409], ["O", "2i", 0.3728, 0.2629, 0.6196], ["O", "2i", 0.3755, 0.2093, 0.1346], ["O", "2i", 0.4171, 0.78, 0.1143]]}}, "values": {"formation_energy_eV_per_atom": -2.244, "energy_above_hull_meV_per_atom": 0, "cohesive_energy_eV_per_atom": 5.01, "band_gap_eV": 2.37, "gap_is_direct": false, "least_direct_gap_eV": 2.44, "density_g_per_cm3": 4.64, "volume_Å3_per_atom": 11.61, "magnetic_order": "none", "dimensions_of_bonding": 3, "is_polar": false, "nearest_neighbours_Å": {"P–O": 1.51, "Mg–O": 1.99, "Ag–O": 2.24}, "neighbours": {"Ag1": "4 O at 2.24 to 2.59 Å and 2 Ag at 2.90 and 3.04 Å [AgO₄, all to one side, with angles of 72 to 171°]", "Ag2": "5 O (2 at 2.29 to 2.30 and 3 at 2.67 to 2.75 Å, the nearest two 161° apart) and 2 Ag at 2.90 and 3.04 Å [1 more O at 3.17 Å]", "Mg1": "6 O at 2.00 to 2.25 Å [MgO₆ octahedron, uneven bonds, angles 67 to 107°]", "Mg2": "6 O (5 at 1.99 to 2.06 and 1 at 2.80 Å) [1 more O at 3.11 Å]", "P1 and P2": "4 O at 1.51 to 1.57 Å", "O1 and O6": "1 P at 1.55 Å, 1 Mg at 2.04 Å and 2 Ag (1 at 2.24 to 2.29 and 1 at 2.67 to 2.75 Å)", "O2": "1 P at 1.54 Å and 2 Mg at 2.07 and 2.11 Å", "O3": "1 P at 1.55 Å, 2 Mg at 2.04 and 2.80 Å and 1 Ag at 2.30 Å", "O4 and O5": "1 P at 1.51 to 1.52 Å, 1 Mg at 1.99 to 2.00 Å and 1 Ag at 2.48 to 2.69 Å", "O7": "1 P at 1.57 Å, 2 Mg at 2.06 and 2.25 Å and 1 Ag at 2.29 Å", "O8": "1 P at 1.56 Å, 2 Mg at 2.05 and 2.16 Å and 1 Ag at 2.59 Å"}, "shortest_distances_of_other_pairs_Å": {"Mg–P": 2.79, "Mg–Mg": 3.19, "Ag–Mg": 3.33}, "lowest_mixture_of_other_formulas": [{"formula": "Mg3(PO4)2", "space_group": "P2_1/c", "share_of_atoms": 0.619, "formation_energy_eV_per_atom": -2.855, "structure_is_from": "the Materials Project"}, {"formula": "Ag3PO4", "space_group": "C2/c", "share_of_atoms": 0.381, "formation_energy_eV_per_atom": -1.234, "structure_is_by_analogy": true}], "energy_above_that_mixture_meV_per_atom": -7}, "notes_on_the_results": {"notes": ["Through its 4 O, Ag1 shares edges with 2 Mg, and corners with 1 Ag (Ag–O–Ag 109°), 2 Mg and 4 P. Through its 5 O, Ag2 shares edges with 1 Ag and 2 Mg, and corners with 1 Ag (Ag–O–Ag 109°), 2 Mg and 5 P. Through its 6 O, Mg1 shares edges with 1 Ag, 1 Mg and 1 P, and corners with 2 Ag, 3 Mg (Mg–O–Mg 103 to 128°) and 4 P. Through its 6 O, Mg2 shares edges with 3 Ag and 1 P, and corners with 2 Ag, 3 Mg (Mg–O–Mg 103 to 128°) and 4 P. Through its 4 O, P1 shares an edge with 1 Mg, and corners with 6 Ag and 3 Mg. Through its 4 O, P2 shares an edge with 1 Mg, and corners with 3 Ag and 5 Mg.", "The Ag₃PO₄ in the mixture lies 12 meV per atom below a measured form, which is in space group P-43n (COD 1007043).", "The relaxed crystal is itself among the listed phases, one built by analogy with a form of AgCoPO₄.", "No moments survive from a start with parallel spins.", "The band gap is indirect, from the zone-boundary point k = (0, 0.5, 0.5) to Γ. The least direct gap lies at Γ. Here k is in the reciprocal axes of the conventional cell."]}, "run_times": {"relaxation_and_ground_state": ["The learned potential PET-MAD, first guess at the structure, which DFT may not use (28 atoms): 14 s on 4 vCPUs (Intel Xeon).", "r²SCAN single point, 2 runs (28 atoms): 10 s (32 k-points, spin-polarised) and 17 s (140 k-points) on 16 vCPUs (AMD EPYC).", "r²SCAN relaxation (28 atoms, 32 k-points, 6 steps): 13 s on 16 vCPUs (AMD EPYC).", "r²SCAN single point with band energies, 3 runs (28 atoms, 32 k-points): from 9 s (bands at 15 k-points) to 20 s (bands at 129 k-points) on 16 vCPUs (AMD EPYC), summing to 39 s.", "Together these used 22 vCPU-minutes."]}}